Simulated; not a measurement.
{"formula": "La2Pt3Zn5", "space_group": "Ibam", "property": "orbital make-up of the electronic states", "method": {"name": "r²SCAN, with Löwdin's projections of the states", "program": "our DFT code", "known_error": "In our tests on 61 crystals, our DFT code and VASP agreed within 0.05 eV on a centre and 1 point on a share nine times in ten, but another choice of orbitals often changes a share by 10 to 60% of itself, and typically moves a centre by 0.1 eV, or by 0.3 for an early metal's d and 0.7 for a metal's p."}, "notes": ["Our DFT code projects the states on free atoms' orbitals, made orthogonal by Löwdin's method, and our own script averages over energy, so counts and shares are approximate.", "A shell's centre is the mean energy of the middle 80% of its filled states, over all its element's atoms, and its marks are the means around their 10% and 90% points. Its count includes its share of the bonds, so a formally empty shell has one too.", "In our tests against measurement (in arXiv:1505.05245 and arXiv:2007.11150), r²SCAN put the d states of Zn and Cd 1.6 to 3.2 eV too high.", "Energies are from the Fermi level, and states are counted down to −12 eV, or −17 for La 5d and Zn 3d. A shell may have gaps between its marks, so its centre is a mean and needn't be a level. Weight in a distant band can pull a mark far out, and the centre too.", "Densities of states are of both spins, and are converged to about 5%, except beside narrow peaks and in dips. Those at the Fermi level are averaged over about 0.1 eV, so beside a steep edge they take in its tail.", "The d shell of La is wide enough to take in part of the neighbours' states, so its weight in the filled states and at the Fermi level can be too high.", "The f shell of La is empty in the free atom, so its count is mixed in from other states, and its weight in the filled states and at the Fermi level depends much on the projection.", "These states are calculated without spin–orbit coupling, which would split Pt 5d."], "caution": "Some of these results are doubtful; see the notes after them.", "structure": {"cell": {"a": 10.877, "b": 12.308, "c": 5.728}, "sites": [["La", "8j", 0.2273, 0.3679, 0], ["Pt", "4a", 0, 0, 0.25], ["Pt", "8j", 0.1184, 0.6411, 0], ["Zn", "4b", 0.5, 0, 0.25], ["Zn", "8g", 0, 0.2161, 0.25], ["Zn", "8j", 0.1527, 0.1035, 0]], "relaxed_in": "r²SCAN", "starting_structure": "a calculated one from the Alexandria database"}, "values": {"filled_shells": {"La 5d": {"electrons_per_atom": 2.4, "centre_eV": -2.58, "lower_mark_eV": -6.2, "upper_mark_eV": -0.3}, "La 4f": {"electrons_per_atom": 0.2, "centre_eV": -2.02, "lower_mark_eV": -5.0, "upper_mark_eV": -0.2}, "Pt 5d": {"electrons_per_atom": 9.2, "centre_eV": -3.35, "lower_mark_eV": -5.2, "upper_mark_eV": -2.1}, "Zn 3d": {"electrons_per_atom": 10.0, "centre_eV": -7.39, "lower_mark_eV": -7.8, "upper_mark_eV": -6.8}}, "states_at_the_fermi_level_per_eV_per_atom": 0.43, "mean_states_per_eV_per_atom_in_ranges_from_the_fermi_level": {"−1.5 to 0 eV": 0.4, "−0.3 to 0 eV": 0.45, "0 to 0.3 eV": 0.49, "0 to 1.5 eV": 0.53}, "shares_at_the_fermi_level_percent": {"La 5d": 34, "Pt 5d": 11, "La 4f": 4, "Zn 3d": 1, "the rest": 50}, "states_at_the_fermi_level_per_eV_per_atom_of_its_element": {"La 5d": 0.73, "La 4f": 0.095, "Pt 5d": 0.16, "Zn 3d": 0.008}}, "ground_state": {"method": "r²SCAN", "program": "our DFT code", "energy_above_hull_meV_per_atom": 36, "magnetic_order": "none"}, "notes_on_the_results": {"notes": ["Within 1.5 eV of the Fermi level the density of states, per eV and atom and averaged over about 0.1 eV, is highest (0.64) at +0.35 eV. Within 1.5 eV of the Fermi level it is lowest (0.29) at −1.05 eV.", "The rest of the states lies in shells that aren't named, such as most elements' outer s, or in no orbital, as between the atoms. At the Fermi level it is so large that the named shells are a poor description. Most metals' empty p shells aren't projected on, so their neighbours' counts and shares take in part of that weight."]}, "run_times": {"this_property": ["Our DFT code, r²SCAN single point with density of states (20 atoms, 7×7×7 k-mesh, 13×13×13 k-mesh for the density of states): 3.8 min on 16 vCPUs (Intel Xeon)."]}}